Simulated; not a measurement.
{"formula": "CdSe", "space_group": "F-43m", "property": "core-level binding energy in X-ray photoemission", "of": {"line": "Se 3d5/2"}, "method": {"name": "HSE06 without the valence electrons' spin–orbit coupling, with a core electron taken out of one atom in a supercell of 32 atoms, and the valence electrons relaxed (ΔSCF)", "program": "dft", "known_error": "In our tests without moments, this calculation in HSE06 put 15 measured lines of elements past Ti too low by 0.4 to 2.8 eV, so only differences between one element's crystals should be set against measurements."}, "notes": ["The hole leaves the supercell charged. The DFT code adds 0.33 eV for its periodic images, with the electrons' permittivity of 6.5 that it gives in r²SCAN.", "Counted from the valence band's top, an energy tells as much of that top as of the atom's charge, and a spectrum that is counted from the Fermi level would lie higher.", "The energies are the calculation's own, with no measured line to set their scale. In the supercell, the DFT code's search for a lower state of the electrons was off. Satellites, vibrations and surfaces are left out."], "caution": "The crystal's structure or ground state is in some doubt; see the notes after the results.", "structure": {"cell": {"a": 6.101}, "sites": [["Cd", "4a", 0, 0, 0], ["Se", "4c", 0.25, 0.25, 0.25]], "relaxed_in": "r²SCAN+rVV10", "starting_structure": "a calculated one from the Materials Project"}, "values": {"binding_energy_from_the_valence_band_top_eV": 52.26, "counted_from": "the valence band's top"}, "ground_state": {"method": "r²SCAN+rVV10", "program": "dft", "energy_above_hull_meV_per_atom": 0, "magnetic_order": "none"}, "notes_on_the_results": {"notes": ["The same calculation in plain r²SCAN gives 53.54 eV. Part of that difference is the core's own, and alike in all of the element's crystals.", "The remaining notes are on the crystal's structure and ground state.", "At its size, the gap in r²SCAN+rVV10 is typically 20 to 40% too narrow, by our tests, and can be under half the real one."]}, "run_times": {"this_property": ["HSE06 single point (2 atoms, 128 k-points): 7 s on 16 vCPUs (AMD EPYC).", "r²SCAN DFPT permittivity and Born charges with their ground state (2 atoms, 8×8×8 k-mesh, 10×10×10 k-mesh for the density and further k-points of its own for the field's response): 13 s on 4 vCPUs (AMD EPYC).", "pydefect, image-charge correction: 1 s on 4 vCPUs (AMD EPYC).", "HSE06 ΔSCF core-level binding energy from a ground state and a spin-polarised core-hole run (32 atoms, 2×2×2 k-mesh): 10 min on 16 vCPUs (AMD EPYC).", "r²SCAN+rVV10 single point (2 atoms, 128 k-points): 3 s on 4 vCPUs (AMD EPYC).", "r²SCAN single point (2 atoms, 128 k-points): 3 s on 4 vCPUs (AMD EPYC).", "r²SCAN ΔSCF core-level binding energy from a ground state and a spin-polarised core-hole run (32 atoms, 2×2×2 k-mesh): 42 s on 16 vCPUs (AMD EPYC).", "Together these used 2.9 vCPU-hours."]}}